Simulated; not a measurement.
{"formula": "KLuW2O8", "space_group": "C2/c", "property": "the elastic constants, and the bulk, shear and Young's moduli, in HSE06", "method": {"name": "small strains in HSE06, starting from the crystal as relaxed in HSE06", "program": "dft", "run_in": "HSE06", "as_run": ["The DFT code strained the relaxed crystal in HSE06. Its stresses are corrected for a coarse k-mesh by runs of r²SCAN."], "by_quantity": ["elastic constant C₁₁, elastic constant C₁₂, elastic constant C₁₃, elastic constant C₃₃, elastic constant C₄₄, elastic constant C₆₆: HSE06; from a calculation that gave no moduli"], "in_general": "The crystal is relaxed in HSE06, with D3 dispersion if its ground state is in HSE06+D3 or has layers, chains or molecules, and strained slightly along each independent direction, in its magnetic order. Each cell's atoms are relaxed on a coarse k-mesh, and r²SCAN's change of stress on a fine one corrects for that, except in magnetic, correlated or nearly gapless insulators. The moduli are Hill's means at 0 K. The DFT code relaxes the crystal and each strained cell's atoms, and gives the stresses. Our own scripts combine them and fit the constants."}, "notes": ["The DFT code strained the relaxed crystal in HSE06. Its stresses are corrected for a coarse k-mesh by runs of r²SCAN."], "values": {"bulk_modulus_in_HSE06_in_GPa": null, "shear_modulus_in_HSE06_in_GPa": null, "Young's_modulus_in_HSE06_in_GPa": null}, "structure": {"cell": {"a": 10.715, "b": 10.288, "c": 7.499, "beta": 131.08}, "sites": [["K", "4e", 0, 0.2028, 0.25], ["Lu", "4e", 0, 0.7741, 0.25], ["W", "8f", 0.1969, 0.4989, 0.234], ["O", "8f", 0.0198, 0.391, 0.9646], ["O", "8f", 0.1312, 0.088, 0.6928], ["O", "8f", 0.1911, 0.4259, 0.4433], ["O", "8f", 0.2162, 0.154, 0.1204]], "relaxed_in": "HSE06", "starting_structure": "a measured one from the Crystallography Open Database"}, "notes_on_the_results": {"notes": ["Elastic constants in GPa (atoms relaxed under strains of about 1%, x along a and y in the plane of a and b): C₁₁ = 123, C₁₂ = 49.0, C₁₃ = 71.6, C₂₂ = 177, C₂₃ = 83.9, C₃₃ = 177, C₄₄ = 60.4, C₅₅ = 61.9, C₆₆ = 1.6, C₁₅ = −6.6, C₂₅ = 8.4, C₃₅ = 18.6, C₄₆ = −19.5.", "The crystal is mechanically unstable, and has no moduli: a strain in the proportions ε₄ = 0.3, ε₆ = 1 lowers its energy."], "on_the_method": {"caveats": ["The crystal is mechanically unstable, and has no moduli: a strain in the proportions ε₄ = 0.3, ε₆ = 1 lowers its energy."]}}, "run_times": {"this_calculation": ["r²SCAN relaxation in a fixed cell for the elastic constants, 9 runs (24 atoms, 60 k-points): from 16 s to 51 s (both of those: 6 steps) on 16 vCPUs, summing to 4.0 min.", "HSE06 relaxation in a fixed cell for the elastic constants, 8 runs (24 atoms, 12 k-points): from 22 s to 87 s (both of those: 4 steps) on 16 vCPUs, summing to 6.0 min.", "r²SCAN single point for the elastic constants, 12 runs (24 atoms): from 5 s (12 k-points) to 15 s (60 k-points) on 4 vCPUs (AMD EPYC), summing to 1.8 min.", "r²SCAN single point for the elastic constants, 4 runs (24 atoms, 60 k-points): 6 to 13 s each on 16 vCPUs, summing to 34 s.", "Together these used 2.9 vCPU-hours."]}}